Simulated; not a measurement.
{"formula": "TiRhAs", "space_group": "Pnma", "property": "plasma frequency and Fermi velocity", "method": {"name": "r²SCAN", "program": "The DFT code and BoltzTraP2 26.3.1", "known_error": "In our tests on 28 metals, its plasma frequencies missed the measured ones by 13% in the median and were mostly too high, most of all in the magnets Fe and FeSn, at 1.7 and 2.6 times the measured."}, "notes": ["BoltzTraP2 interpolated the bands from 3553 irreducible k-points. The sums over the Fermi surface are at 300 K, without spin–orbit coupling. The plasma frequency is Drude's, unscreened. All electrons are taken to have one mean free path λ, which isn't calculated. Correlations that make electrons heavier are left out.", "The remaining notes are on the crystal's structure and ground state.", "A real form can lie above another if it is made at high pressure or temperature. DFT can also misrank two forms, as r²SCAN puts rutile above anatase, and hcp Co above bcc."], "caution": "Some of these results are doubtful; see the notes after them.", "values": {"plasma_frequency_eV": 1.01, "rms_fermi_velocity_1e5_m_per_s": 2.24, "resistivity_times_mean_free_path_1e-16_ohm_m2": 115, "lowest_plasma_frequency_eV": 0.96, "highest_plasma_frequency_eV": 1.07, "resistivity_times_mean_free_path_along_best_axis_1e-16_ohm_m2": 107, "resistivity_times_mean_free_path_along_worst_axis_1e-16_ohm_m2": 120}, "structure": {"cell": {"a": 6.363, "b": 3.811, "c": 7.392}, "sites": [["Ti", "4c", 0.0318, 0.25, 0.1821], ["Rh", "4c", 0.1427, 0.25, 0.5643], ["As", "4c", 0.2485, 0.25, 0.8783]], "relaxed_in": "r²SCAN", "starting_structure": "a measured one from the Crystallography Open Database"}, "ground_state": {"method": "r²SCAN", "program": "dft", "energy_above_hull_meV_per_atom": 53, "magnetic_order": "none"}, "notes_on_the_results": {"notes": ["The plasma frequency is 1.07 eV along a, 0.98 along c and 0.96 along b, with a root mean square of 1.01. On their own k-mesh, these sums have 0.12 states per eV and atom at the Fermi level.", "The resistivity times λ is 107 × 10⁻¹⁶ Ω m² along a, 120 along c and 120 along b, with a harmonic mean of 115.", "In this method it has few carriers, whose number rests on a slight overlap of the bands, so these figures are only rough.", "The remaining notes are on the crystal's structure and ground state.", "The crystal lies 53 meV per atom above another structure of this formula, one from OQMD in space group F-43m.", "The ground state's bands, in r²SCAN, touch or overlap only slightly, and that functional can close a real gap."]}, "run_times": {"this_property": ["r²SCAN single point with band energies, 11 runs (12 atoms, 240 k-points): from 10 s (bands at 84 k-points) to 44 s (bands at 1,344 k-points) on 16 vCPUs (AMD EPYC), summing to 4.2 min.", "BoltzTraP2, band interpolation and Boltzmann transport, 4 runs (12 atoms, 6 bands): from 3 s (84 irreducible k-points) to 12 s (1,344 irreducible k-points) on 4 vCPUs (AMD EPYC), summing to 22 s.", "BoltzTraP2, band interpolation and Boltzmann transport (12 atoms, 6 bands, 3,553 irreducible k-points): 38 s on 32 vCPUs (Intel Xeon).", "Together these used 89 vCPU-minutes."]}}